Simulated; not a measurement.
{"material": "amorphous Si₅₇C₃₁N₁₂ at 2.736 g/cm³", "nominal_atomic_percent": {"C": 31.0, "N": 12.0, "Si": 57.0}, "how_its_cells_were_made": "Learned potentials (NEPs) cooled 6 melts of about 100 atoms (starting temperature 3800 to 4200 K) at 8.3 to 130 K/ps, at the stated density. Of several coolings of each, the amorphous one of lowest energy was annealed by the learned potential PET-MAD. The amorphous ones were 2 from NEP89 and 4 from the NEP fitted to PBEsol. VASP, in r²SCAN+rVV10 without spin, then relaxed each glass's atoms at 0 K. Springs hindered gas molecules from forming while it was hot. The density is an input. So fast a quench leaves far more dangling bonds than a real film has, and the composition may really crystallise or unmix.", "cell": "Number 5 of 6. One cell's values scatter about the glass's.", "atoms_in_the_cell": {"C": 31, "N": 12, "Si": 57}, "structure": {"method": "A learned potential's quench, last relaxed in r²SCAN+rVV10 by our DFT code.", "cubic_cell_side_angstrom": 10.913, "positions_angstrom": {"C": [[5.38, 10.11, 2.57], [10.25, 1.4, 4.55], [10.0, 6.54, 4.72], [1.73, 2.83, 8.82], [1.7, 6.05, 8.45], [4.32, 2.79, 4.27], [0.09, 4.23, 10.49], [1.99, 4.08, 2.23], [5.63, 10.29, 10.52], [6.65, 2.87, 6.4], [7.18, 1.87, 3.0], [3.31, 0.03, 3.98], [9.78, 5.03, 9.85], [0.76, 5.35, 7.33], [0.08, 0.48, 3.48], [0.07, 8.51, 2.35], [8.28, 9.91, 2.94], [9.69, 2.57, 1.91], [6.05, 0.18, 5.27], [5.19, 7.27, 1.35], [4.0, 1.35, 6.97], [10.06, 9.46, 5.46], [7.04, 0.86, 8.16], [3.59, 8.06, 9.71], [8.07, 9.33, 1.71], [3.46, 4.88, 10.63], [9.91, 5.54, 2.03], [4.44, 1.9, 1.42], [2.44, 10.84, 9.32], [2.74, 10.14, 1.03], [4.72, 2.21, 9.43]], "N": [[5.23, 4.36, 2.0], [10.66, 10.5, 0.57], [8.83, 4.63, 7.37], [8.82, 3.93, 4.53], [7.23, 5.91, 3.33], [9.5, 7.7, 10.7], [9.8, 1.58, 9.31], [7.38, 5.66, 0.52], [8.73, 9.85, 9.08], [9.73, 7.4, 7.72], [1.01, 1.68, 0.45], [7.25, 1.8, 10.88]], "Si": [[1.0, 9.48, 6.06], [8.02, 2.11, 1.41], [1.7, 7.73, 9.58], [1.63, 0.26, 4.6], [3.76, 9.8, 10.31], [10.12, 9.73, 3.59], [0.01, 6.79, 3.02], [3.12, 6.58, 7.19], [8.88, 5.42, 3.63], [8.07, 1.96, 9.3], [0.92, 2.34, 5.29], [2.31, 7.7, 5.34], [8.92, 8.14, 9.1], [1.84, 4.61, 9.71], [3.64, 7.44, 2.54], [7.32, 1.06, 6.31], [9.55, 0.31, 6.04], [6.45, 5.8, 4.95], [0.3, 2.46, 9.93], [4.41, 6.63, 10.65], [6.5, 5.55, 9.84], [3.66, 3.82, 1.25], [1.16, 9.78, 8.4], [10.77, 1.03, 1.64], [6.98, 7.73, 6.12], [6.73, 0.01, 3.52], [9.09, 6.05, 0.37], [0.09, 4.07, 1.47], [7.88, 4.23, 6.01], [4.67, 4.07, 9.39], [5.49, 1.31, 10.85], [6.12, 9.18, 1.19], [3.84, 0.24, 2.19], [9.79, 8.98, 0.94], [2.14, 5.76, 3.33], [9.31, 7.84, 5.98], [0.72, 6.11, 5.55], [8.25, 4.23, 8.97], [1.46, 0.07, 0.02], [1.82, 8.5, 1.39], [9.98, 0.03, 8.48], [3.11, 1.54, 8.57], [10.04, 5.69, 8.03], [5.41, 9.4, 5.93], [6.7, 7.7, 8.44], [4.23, 9.24, 3.91], [4.33, 1.09, 5.2], [6.92, 10.09, 8.96], [4.51, 8.17, 7.99], [8.95, 2.45, 3.7], [2.48, 3.46, 3.96], [5.54, 1.91, 7.78], [6.28, 5.79, 1.88], [3.81, 4.42, 7.13], [5.44, 2.76, 2.76], [5.27, 3.83, 5.49], [1.54, 3.61, 7.16]]}}, "density": {"method": "It's an input.", "g_per_cm3": 2.74}, "pressure": {"method": "The static pressure at that density, in r²SCAN+rVV10 by our DFT code.", "known_error": "It was within 1.5 GPa of VASP's in 19 films. It depends on the quench, and isn't a prediction of a deposited film's stress.", "gpa": -4.1}, "thermal_conductivity": {"method": "Calculated by the harmonic theory of Allen and Feldman, in r²SCAN+rVV10 without spin, by our plane-wave PAW DFT code. That relaxed the cell's atoms again at its volume, to 0.003 eV/Å, and found its force constants by perturbation theory, at 500 eV and the k-point (¼, ¼, ¼). They were interpolated to 4×4×4 wavevectors, with the long-ranged forces of the Born charges. A mode's diffusivity sums its couplings to the others by the heat flux, and we gave that sum's delta function a Gaussian's standard deviation of 1.6 meV, which is four spacings of the lower half of the modes. The modes have Bose–Einstein statistics, and the structure is frozen at every temperature. Anharmonicity, the long free paths of sound waves, any electrons' heat and a film's interfaces are left out.", "known_error": "It failed its check, and can read far too low. For 17 films of silicon nitride, silicon and carbon at room temperature, it gave a median 0.7 of the measured value, and 0.4 to 1.0 for eight in ten. It told them apart no better than one constant does. Hydrogenated silicon came out at a third of the measured value, and a bulk diamond-like carbon at under a tenth. Three carbon films read 0.8 to 1.5 at room temperature, and 0.4 to 0.9 at 100 K.", "cautions": ["Some of these results are doubtful; see the notes after them."], "at_300_k_w_per_m_k": 1.15, "along_x_y_and_z_at_300_k_w_per_m_k": [1.18, 1.08, 1.19], "by_temperature_w_per_m_k": {"100 K": 0.505, "150 K": 0.765, "200 K": 0.944, "250 K": 1.06, "300 K": 1.15, "400 K": 1.25, "500 K": 1.3, "600 K": 1.34}, "notes_on_the_results": {"cautions": ["In this cell, halving or doubling the Gaussian changes the value at 300 K by 13%.", "In this cell, halving or doubling the Gaussian changes the value at 100 K by 26%."]}}, "dielectric_response": {"method": "Perturbation theory in r²SCAN+rVV10 by our DFT code, on a shifted 2×2×2 mesh, with the ions' part from the harmonic modes at Γ. One soft mode can dominate that part in a cell.", "known_error": "These weren't checked against measurements, and defect levels in a quenched cell's gap can inflate them. In 16 cells the electronic constant was a median 7% above that of a method in VASP, and the static one 11%.", "electronic_dielectric_constant": 10.4, "static_dielectric_constant": 14.9, "mean_born_charges_e": {"C": -2.62, "N": -3.17, "Si": 2.09}}, "run_times": ["r²SCAN+rVV10 relaxation, perturbation theory with a field and Allen–Feldman sums in our DFT code (100 atoms): 688 s on 16 vCPUs (AMD EPYC)."]}